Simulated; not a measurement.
{"formula": "C6H16F6N2OTi", "space_group": "P-1", "property": "effective masses", "method": {"name": "r²SCAN+rVV10 without spin–orbit coupling or phonons, as the bare bands' conductivity masses, averaged over each edge's carriers at 300 K", "program": "The DFT code and BoltzTraP2 26.3.1"}, "notes": ["A carrier's mass is the harmonic mean over directions.", "The distance to the next band is the least at one k-point, among the states within 0.1 eV of the edge.", "A density-of-states mass gives the effective density of states at 300 K, and can lie under the conductivity mass where a band isn't parabolic.", "Values are capped at 50 mₑ. A heavier mass is only rough, and the interpolation's noise can make it far too light.", "Coordinates of k are in the reciprocal axes of the conventional cell.", "The remaining notes are on the crystal's structure and ground state.", "In a crystal of molecules, the gap in r²SCAN+rVV10 was typically 35 to 45% narrower than by G₀W₀ in our tests."], "values": {"electron_mass_mₑ": "over 50", "electron_masses_by_direction_mₑ": {"at 10° from the normal to the ac plane": "over 50", "at 5° from a": "over 50", "normal to the ab plane": "over 50"}, "electron_density_of_states_mass_mₑ": 24, "effective_density_of_conduction_states_at_300_K_per_cm3": 3e+21, "conduction_bottom_at": "zone-boundary point k = (0.5, 0.5, 0)", "distance_to_the_next_conduction_band_eV": 0.05, "hole_mass_mₑ": "over 50", "hole_masses_by_direction_mₑ": {"at 10° from a": 47, "at 12° from the normal to the ac plane": "over 50", "at 3° from the normal to the ab plane": "over 50"}, "hole_density_of_states_mass_mₑ": 22, "effective_density_of_valence_states_at_300_K_per_cm3": 2.7e+21, "valence_top_at": "near k = (0.52, 0.18, −0.32)", "distance_to_the_next_valence_band_eV": 0.0}, "structure": {"cell": {"a": 6.658, "b": 6.673, "c": 12.976, "alpha": 81.11, "beta": 87.5, "gamma": 64.57}, "sites": [["N", "2i", 0.2572, 0.2554, 0.1721], ["N", "2i", 0.4596, 0.3573, 0.2961], ["H", "2i", 0.0087, 0.3499, 0.2822], ["H", "2i", 0.0253, 0.4369, 0.8266], ["H", "2i", 0.1586, 0.5482, 0.3669], ["H", "2i", 0.1672, 0.2191, 0.1208], ["H", "2i", 0.2126, 0.6821, 0.2461], ["H", "2i", 0.2127, 0.5072, 0.5751], ["H", "2i", 0.2843, 0.9719, 0.2774], ["H", "2i", 0.3038, 0.5018, 0.0668], ["H", "2i", 0.2754, 0.7797, 0.8024], ["H", "2i", 0.352, 0.9835, 0.6446], ["H", "2i", 0.3744, 0.1403, 0.4038], ["H", "2i", 0.4577, 0.3269, 0.5751], ["H", "2i", 0.4246, 0.4814, 0.8282], ["H", "2i", 0.4533, 0.5942, 0.6549], ["H", "2i", 0.5039, 0.2216, 0.0603], ["H", "2i", 0.4727, 0.0598, 0.7958], ["Ti", "1a", 0, 0, 0], ["Ti", "1b", 0, 0, 0.5], ["C", "2i", 0.0925, 0.4318, 0.2299], ["C", "2i", 0.2203, 0.5247, 0.2885], ["C", "2i", 0.392, 0.0509, 0.2473], ["C", "2i", 0.4086, 0.3411, 0.1121], ["C", "2i", 0.439, 0.6393, 0.809], ["C", "2i", 0.4754, 0.1276, 0.3348], ["O", "2i", 0.3447, 0.4187, 0.6197], ["F", "2i", 0.037, 0.2664, 0.4886], ["F", "2i", 0.0417, 0.9525, 0.6442], ["F", "2i", 0.064, 0.7262, 0.9518], ["F", "2i", 0.1414, 0.0837, 0.886], ["F", "2i", 0.2673, 0.8722, 0.0779], ["F", "2i", 0.3074, 0.8343, 0.4848]], "relaxed_in": "r²SCAN+rVV10", "starting_structure": "a measured one from the Crystallography Open Database"}, "ground_state": {"method": "r²SCAN+rVV10", "program": "dft", "energy_above_hull_meV_per_atom": 117, "magnetic_order": "none"}, "notes_on_the_results": {"notes": ["Electrons, whose edge lies at the zone-boundary point k = (0.5, 0.5, 0): 130 mₑ at 10° from the normal to the ac plane, 280 at 5° from a and over 100000 normal to the ab plane, with a harmonic mean of 270. Their density-of-states mass, with all bands and valleys, is 24.1 mₑ. At the edge's own wavevector, the next band lies 0.07 eV higher. Among the states within 0.1 eV of the edge, that vertical distance falls to about 0.05 eV.", "The valence band comes within 0.02 eV of its top at the zone-boundary point k = (0.5, 0.5, 0) too.", "Holes, whose edge lies at a point near k = (0.52, 0.18, −0.32): 47.2 mₑ at 10° from a, 77 at 12° from the normal to the ac plane and 680 at 3° from the normal to the ab plane, with a harmonic mean of 84. Their band comes within 0.02 eV of that edge at the zone-boundary point k = (0.5, 0.5, 0), where the gap counts as direct. Their density-of-states mass, with all bands and valleys, is 22.5 mₑ. At the edge's own wavevector, the next band lies 0.03 eV lower. Among the states within 0.1 eV of the edge, that vertical distance falls to zero.", "The remaining notes are on the crystal's structure and ground state.", "Its volume ends 7% smaller than in the measured structure from which it began. The calculation leaves out thermal and zero-point expansion."], "on_the_method": {"known_error": "We have no test on crystals of molecules or on bands as narrow as its electrons' and holes', whose masses depend strongly on the functional, and whose real carriers often hop as small polarons."}}, "run_times": {"this_property": ["r²SCAN+rVV10 single point with band energies, 5 runs (64 atoms, 24 k-points): from 9 s (bands at 1 k-point) to 2.5 min (bands at 320 k-points) on 16 vCPUs (Intel Xeon), summing to 5.4 min.", "BoltzTraP2, band interpolation and Boltzmann transport (64 atoms, 8 bands, 62 irreducible k-points): 3 s on 4 vCPUs (AMD EPYC).", "Together these used 86 vCPU-minutes."]}}